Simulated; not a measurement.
{"formula": "Cu2Au4Al3", "space_group": "C2/c", "property": "Mössbauer parameters", "of": {"nucleus": "197Au"}, "method": {"name": "r²SCAN", "program": "dft", "known_error": "Those of linear gold(I) were 11 to 38% too small, and those of square-planar gold(III) up to 1.9 mm/s off, most of all where the measured one is near zero."}, "notes": ["Spin–orbit coupling is left out, which can move the gradients at and beside Au. In our tests it moved some heavy elements' by next to nothing, and Bi's in Bi₂Se₃ by over half.", "Where the asymmetry is near 1, the signs and Vzz's axis say little.", "The line was fitted to shifts from −1.47 to +2.45 mm/s, so one outside that range may be further off."], "structure": {"cell": {"a": 13.796, "b": 9.14, "c": 4.576, "beta": 103.2}, "sites": [["Cu", "8f", 0.2077, 0.1359, 0.384], ["Au", "8f", 0.0918, 0.3913, 0.4627], ["Au", "8f", 0.1069, 0.1193, 0.8193], ["Al", "4e", 0, 0.1399, 0.25], ["Al", "8f", 0.194, 0.3722, 0.0424]], "relaxed_in": "r²SCAN", "starting_structure": "a calculated one from the Alexandria database"}, "values": {"sites": {"Au1": {"isomer_shift_mm_per_s": null, "quadrupole_splitting_mm_per_s": -1.76, "Vzz_1e21_V_per_m2": -15.0, "asymmetry": 0.83, "Vzz_axis": "towards a neighbouring Au"}, "Au2": {"isomer_shift_mm_per_s": null, "quadrupole_splitting_mm_per_s": -1.46, "Vzz_1e21_V_per_m2": -13.0, "asymmetry": 0.63, "Vzz_axis": "at 36° to its shortest bond (to Cu)"}}}, "ground_state": {"method": "r²SCAN", "program": "dft", "energy_above_hull_meV_per_atom": 50, "magnetic_order": "none"}, "notes_on_the_results": {"notes": ["The parameters are for atoms at rest. Velocities are for the γ ray of 77.3 keV. The splitting has the sign of eQVzz, for the ground level's tabulated quadrupole moment Q of +547 mb (Stone, IAEA, INDC(NDS)-0833, 2021). A site's number counts its element's sites in the structure's order.", "At Au1 the isomer shift comes out as +2.57 mm/s.", "At Au2 the isomer shift comes out as +2.98 mm/s.", "By Löwdin's projections in the DFT code, Au1's d orbitals hold 9.64 electrons, and dxy + dx²−y² − (dxz + dyz)/2 − dz² is +0.02, with z along the axis of Vzz; Au2's d orbitals hold 9.62 electrons, and dxy + dx²−y² − (dxz + dyz)/2 − dz² is +0.03, with z along the axis of Vzz. These counts move charge from anions to cations, so they compare only between sites with like neighbours, and to about 0.03 electron. A positive imbalance makes Vzz more positive, but uneven p orbitals, which aren't counted, often outweigh it.", "The isomer shift is against a source in Pt, from the density at the nucleus by a straight line that is fitted to the measured shifts of 12 sites. It misses those by nearly a fifth of their range, so the shift isn't given as a value."]}, "run_times": {"this_property": ["r²SCAN single point with electric field gradients (18 atoms, 704 k-points): 50 s on 16 vCPUs (Intel Xeon).", "r²SCAN single point with electric field gradients on a coarser k-mesh as a check (18 atoms, 324 k-points): 76 s on 4 vCPUs (Intel Xeon).", "r²SCAN single point (18 atoms, 324 k-points): 23 s on 16 vCPUs (AMD EPYC).", "Together these used 25 vCPU-minutes."]}}